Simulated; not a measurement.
{"formula": "NaBaAlS3", "space_group": "Pnma", "property": "phonon spectrum", "method": {"name": "harmonic phonons by finite displacements in r²SCAN", "program": "The DFT code for the forces and phonopy 4.13 for the interpolation, with our own scripts for the force constants and sums", "known_error": "In our tests of r²SCAN on insulators without moments, the highest optical frequency at Γ, without any longitudinal shift, was typically 1.3% from the measured one (91 crystals) and the entropy at 298 K 1.2% (62), with nine in ten within about 6 and 4%, but one soft polar mode was 30% too low."}, "notes": ["The force constants are from frozen waves at 8 distinct wavevectors, on a superlattice that is at least 13 Å across.", "The LO–TO splitting is from Born charges and ε∞ found by perturbation theory with r²SCAN.", "The sums over the modes are given whether or not the crystal survives to each temperature, and leave out anharmonicity and thermal expansion.", "An instability between the calculated wavevectors could be missed, as could a weak one to a uniform strain.", "The Debye temperature is that of a Debye spectrum with the same mean frequency, and can lie far from the usual one, which rests on the sound waves.", "The dispersion's lines are in the reciprocal axes of the conventional cell, and run from Γ up to the wave that doubles the primitive cell. A point with * is interpolated, which is least sure for the lowest branches, and can make a real mode imaginary. At ζ = 0 the longitudinal modes have their shift for that direction. Only the lowest and the highest modes are listed, and … stands for the rest.", "Wavevectors q are in the reciprocal axes of the conventional cell.", "The remaining notes are on the crystal's structure and ground state.", "The gap in r²SCAN is typically 20 to 30% too narrow, by our tests."], "caution": "The crystal's structure or ground state is in some doubt; see the notes after the results.", "values": {"has_imaginary_modes": false, "highest_frequency_cm-1": 517, "optical_frequencies_at_gamma_cm-1": [33, 36, 37, 56, 57, 60, 62, 63, 64, 64, 67, 68, 69, 70, 70, 70, 73, 75, 75, 75, 76, 78, 82, 82, 84, 84, 91, 93, 93, 100, 101, 102, 102, 104, 106, 110, 111, 113, 114, 114, 114, 117, 118, 118, 119, 120, 120, 122, 124, 130, 132, 135, 135, 137, 139, 140, 140, 141, 142, 148, 149, 152, 152, 152, 154, 155, 156, 158, 161, 166, 167, 169, 170, 173, 174, 179, 179, 181, 181, 183, 183, 183, 185, 190, 192, 192, 192, 198, 199, 209, 211, 216, 217, 219, 223, 226, 228, 228, 228, 230, 230, 239, 240, 245, 246, 263, 265, 271, 276, 321, 321, 321, 321, 327, 327, 331, 333, 369, 369, 370, 371, 418, 420, 421, 435, 441, 444, 444, 447, 464, 464, 468, 468, 470, 474, 480, 500, 502, 507, 514, 517], "frequencies_at_zone_boundary_cm-1": {"q = (1/2, 0, 0)": [17, 17, 22, 22, 35, 35, 50, 50, 61, 61, 66, 66, 68, 68, 68, 68, 69, 69, 72, 72, 73, 73, 78, 78, 79, 79, 84, 84, 86, 86, 97, 97, 98, 98, 103, 103, 105, 105, 112, 112, 114, 114, 116, 116, 118, 118, 119, 119, 120, 120, 123, 123, 135, 135, 136, 136, 138, 138, 140, 140, 143, 143, 150, 150, 152, 152, 153, 153, 156, 156, 160, 160, 168, 168, 169, 169, 174, 174, 180, 180, 181, 181, 182, 182, 184, 184, 191, 191, 194, 194, 199, 199, 213, 213, 214, 214, 225, 225, 228, 228, 228, 228, 230, 230, 240, 240, 246, 246, 264, 264, 275, 275, 321, 321, 321, 321, 328, 328, 332, 332, 369, 369, 370, 370, 420, 420, 435, 435, 442, 442, 446, 446, 464, 464, 468, 468, 472, 472, 501, 501, 506, 506, 517, 517], "q = (0, 1/2, 0)": [43, 43, 45, 45, 45, 45, 49, 49, 56, 56, 62, 62, 66, 66, 66, 66, 72, 72, 74, 74, 75, 75, 78, 78, 81, 81, 87, 87, 89, 89, 94, 94, 95, 95, 100, 100, 104, 104, 109, 109, 112, 112, 114, 114, 123, 123, 125, 125, 126, 126, 130, 130, 133, 133, 134, 134, 140, 140, 142, 142, 149, 149, 153, 153, 154, 154, 155, 155, 161, 161, 163, 163, 166, 166, 167, 167, 174, 174, 176, 176, 181, 181, 184, 184, 185, 185, 190, 190, 191, 191, 193, 193, 208, 208, 216, 216, 218, 218, 219, 219, 231, 231, 233, 233, 234, 234, 235, 235, 272, 272, 275, 275, 321, 321, 322, 322, 329, 329, 330, 330, 374, 374, 374, 374, 418, 418, 419, 419, 453, 453, 455, 455, 466, 466, 466, 466, 475, 475, 484, 484, 505, 505, 507, 507], "q = (1/2, 1/2, 0)": [43, 43, 43, 43, 47, 47, 47, 47, 61, 61, 61, 61, 64, 64, 64, 64, 72, 72, 72, 72, 78, 78, 78, 78, 83, 83, 83, 83, 92, 92, 92, 92, 98, 98, 98, 98, 108, 108, 108, 108, 113, 113, 113, 113, 124, 124, 124, 124, 128, 128, 128, 128, 133, 133, 133, 133, 142, 142, 142, 142, 153, 153, 153, 153, 155, 155, 155, 155, 161, 161, 161, 161, 166, 166, 166, 166, 174, 174, 174, 174, 182, 182, 182, 182, 188, 188, 188, 188, 192, 192, 192, 192, 211, 211, 211, 211, 219, 219, 219, 219, 233, 233, 233, 233, 234, 234, 234, 234, 274, 274, 274, 274, 322, 322, 322, 322, 329, 329, 329, 329, 374, 374, 374, 374, 418, 418, 418, 418, 454, 454, 454, 454, 466, 466, 466, 466, 480, 480, 480, 480, 506, 506, 506, 506], "q = (0, 0, 1/2)": [44, 44, 48, 48, 50, 50, 55, 55, 61, 61, 66, 66, 67, 67, 70, 70, 70, 70, 73, 73, 74, 74, 79, 79, 82, 82, 84, 84, 93, 93, 100, 100, 101, 101, 105, 105, 107, 107, 109, 109, 112, 112, 114, 114, 118, 118, 118, 118, 120, 120, 123, 123, 128, 128, 130, 130, 131, 131, 135, 135, 135, 135, 154, 154, 156, 156, 164, 164, 166, 166, 169, 169, 177, 177, 177, 177, 180, 180, 182, 182, 183, 183, 186, 186, 192, 192, 194, 194, 195, 195, 202, 202, 212, 212, 214, 214, 215, 215, 225, 225, 231, 231, 236, 236, 238, 238, 242, 242, 258, 258, 261, 261, 319, 319, 322, 322, 326, 326, 330, 330, 366, 366, 366, 366, 418, 418, 424, 424, 442, 442, 445, 445, 475, 475, 477, 477, 484, 484, 497, 497, 505, 505, 506, 506], "q = (1/2, 0, 1/2)": [45, 45, 49, 49, 52, 52, 54, 54, 61, 61, 65, 65, 67, 67, 69, 69, 69, 69, 73, 73, 74, 74, 81, 81, 82, 82, 84, 84, 95, 95, 97, 97, 101, 101, 103, 103, 107, 107, 111, 111, 112, 112, 114, 114, 114, 114, 119, 119, 122, 122, 125, 125, 127, 127, 132, 132, 132, 132, 133, 133, 135, 135, 153, 153, 156, 156, 164, 164, 166, 166, 169, 169, 177, 177, 178, 178, 179, 179, 181, 181, 184, 184, 184, 184, 193, 193, 193, 193, 196, 196, 199, 199, 213, 213, 214, 214, 215, 215, 225, 225, 231, 231, 236, 236, 238, 238, 242, 242, 257, 257, 261, 261, 319, 319, 322, 322, 326, 326, 330, 330, 366, 366, 366, 366, 420, 420, 423, 423, 442, 442, 445, 445, 476, 476, 476, 476, 484, 484, 497, 497, 505, 505, 506, 506], "q = (0, 1/2, 1/2)": [47, 47, 49, 49, 52, 52, 56, 56, 65, 65, 66, 66, 68, 68, 68, 68, 75, 75, 76, 76, 78, 78, 82, 82, 84, 84, 87, 87, 91, 91, 93, 93, 102, 102, 104, 104, 108, 108, 111, 111, 112, 112, 114, 114, 119, 119, 122, 122, 127, 127, 129, 129, 131, 131, 134, 134, 137, 137, 139, 139, 142, 142, 143, 143, 162, 162, 164, 164, 167, 167, 167, 167, 174, 174, 175, 175, 181, 181, 182, 182, 186, 186, 189, 189, 191, 191, 192, 192, 194, 194, 195, 195, 210, 210, 211, 211, 216, 216, 220, 220, 223, 223, 223, 223, 236, 236, 236, 236, 262, 262, 264, 264, 321, 321, 321, 321, 327, 327, 328, 328, 371, 371, 371, 371, 418, 418, 422, 422, 445, 445, 445, 445, 478, 478, 481, 481, 485, 485, 488, 488, 503, 503, 503, 503], "q = (1/2, 1/2, 1/2)": [49, 49, 49, 49, 54, 54, 54, 54, 64, 64, 64, 64, 70, 70, 70, 70, 74, 74, 74, 74, 82, 82, 82, 82, 84, 84, 84, 84, 92, 92, 92, 92, 104, 104, 104, 104, 109, 109, 109, 109, 115, 115, 115, 115, 120, 120, 120, 120, 129, 129, 129, 129, 131, 131, 131, 131, 138, 138, 138, 138, 143, 143, 143, 143, 163, 163, 163, 163, 168, 168, 168, 168, 174, 174, 174, 174, 181, 181, 181, 181, 188, 188, 188, 188, 191, 191, 191, 191, 194, 194, 194, 194, 211, 211, 211, 211, 218, 218, 218, 218, 223, 223, 223, 223, 236, 236, 236, 236, 263, 263, 263, 263, 321, 321, 321, 321, 328, 328, 328, 328, 371, 371, 371, 371, 420, 420, 420, 420, 445, 445, 445, 445, 480, 480, 480, 480, 487, 487, 487, 487, 503, 503, 503, 503]}, "dispersion_cm-1": {"(ζ, 0, 0)": {"ζ = 0": [0, 0, 0, 33, 36, 37, 56, 57, 60, 62, 63, 64, 64, 67, 68, 69, 70, "…", 502, 506, 507, 517, 517], "ζ = 1/4*": [9, 11, 18, 26, 32, 43, 49, 57, 59, 62, 65, 65, 65, 67, 68, "…", 502, 506, 507, 517, 517], "ζ = 1/2": [17, 17, 22, 22, 35, 35, 51, 51, 61, 61, 66, 66, 68, 68, 68, 68, 69, 69, 71, 71, 73, 73, 77, 77, 79, 79, 84, 84, 86, 86, "…", 468, 468, 472, 472, 501, 501, 507, 507, 517, 517]}, "(0, ζ, 0)": {"ζ = 0": [0, 0, 0, 33, 36, 37, 56, 57, 60, 62, 63, 64, 64, 67, 68, 69, 70, "…", 500, 502, 507, 514, 517], "ζ = 1/4*": [22, 25, 39, 41, 41, 46, 46, 58, 60, 62, 63, 65, 65, 66, 66, 68, "…", 498, 501, 504, 512, 512], "ζ = 1/2": [43, 43, 45, 45, 45, 45, 49, 49, 56, 56, 62, 62, 66, 66, 66, 66, 72, 72, 74, 74, 75, 75, 78, 78, 81, 81, 87, 87, 89, 89, "…", 466, 466, 475, 475, 484, 484, 505, 505, 507, 507]}, "(0, 0, ζ)": {"ζ = 0": [0, 0, 0, 33, 36, 37, 56, 57, 62, 63, 64, 64, 67, 68, 68, 69, 70, "…", 501, 502, 514, 517, 517], "ζ = 1/4*": [23, 28, 38, 44, 45, 45, 57, 61, 61, 65, 65, 66, 67, 68, 69, "…", 497, 504, 509, 511, 512], "ζ = 1/2": [44, 44, 48, 48, 50, 50, 55, 55, 61, 61, 66, 66, 67, 67, 69, 69, 70, 70, 73, 73, 74, 74, 79, 79, 82, 82, 84, 84, 93, 93, "…", 477, 477, 484, 484, 497, 497, 505, 505, 506, 506]}}, "density_of_states": {"bin_width_cm-1": 40, "percent_of_modes": [1, 15, 16, 14, 17, 11, 3, 0, 5, 3, 3, 6, 5]}, "mean_frequency_cm-1": 203, "mean_frequency_by_element_cm-1": {"Na": 133, "Ba": 85, "Al": 338, "S": 219}, "debye_temperature_of_the_mean_frequency_K": 389, "widest_gap_cm-1": 43, "branch_groups": [{"branches": 108, "range_cm-1": [0, 246], "kinetic_energy_percent": {"S": 48, "Ba": 22, "Na": 22}}, {"branches": 4, "range_cm-1": [257, 277], "kinetic_energy_percent": {"S": 77, "Al": 17}}, {"branches": 8, "range_cm-1": [319, 333], "kinetic_energy_percent": {"S": 68, "Al": 31}}, {"branches": 4, "range_cm-1": [366, 374], "kinetic_energy_percent": {"S": 98}}, {"branches": 20, "range_cm-1": [417, 517], "kinetic_energy_percent": {"Al": 63, "S": 36}}], "zero_point_energy_meV_per_atom": 37.7, "vibrational_free_energy_meV_per_atom": {"50 K": 37, "100 K": 33, "200 K": 15, "298 K": -14, "600 K": -142, "1000 K": -372}, "vibrational_entropy_J_per_K_mol_atoms": {"50 K": 3.9, "100 K": 11.3, "200 K": 23.5, "298 K": 32.1, "600 K": 48.5, "1000 K": 61.1}, "isochoric_heat_capacity_J_per_K_mol_atoms": {"50 K": 7.2, "100 K": 14.3, "200 K": 20.4, "298 K": 22.5, "600 K": 24.3, "1000 K": 24.7}, "isochoric_specific_heat_at_298_K_J_per_g_K": 0.477, "mean_on_site_force_constant_N_per_m": {"Na": 28, "Ba": 71, "Al": 218, "S": 115}, "rms_displacement_along_one_axis_at_298_K_Å": {"Na": 0.175, "Ba": 0.111, "Al": 0.105, "S": 0.116}, "rms_displacement_along_one_axis_at_0_K_Å": {"Na": 0.081, "Ba": 0.041, "Al": 0.053, "S": 0.057}, "rms_displacement_by_axis_at_298_K_Å": {"Na": {"a": 0.173, "b": 0.156, "c": 0.194}, "Ba": {"a": 0.113, "b": 0.099, "c": 0.119}, "Al": {"a": 0.101, "b": 0.104, "c": 0.111}, "S": {"a": 0.113, "b": 0.11, "c": 0.125}}}, "structure": {"cell": {"a": 19.763, "b": 8.845, "c": 6.887}, "sites": [["Na", "4a", 0, 0, 0], ["Na", "4c", 0.102, 0.25, 0.3246], ["Ba", "8d", 0.169, 0.5104, 0.7361], ["Al", "4c", 0.3133, 0.25, 0.749], ["Al", "4c", 0.457, 0.25, 0.8924], ["S", "4c", 0.0572, 0.25, 0.7518], ["S", "4c", 0.2422, 0.25, 0.9973], ["S", "4c", 0.2488, 0.25, 0.4878], ["S", "4c", 0.4543, 0.25, 0.2169], ["S", "8d", 0.1108, 0.5575, 0.2697]], "relaxed_in": "r²SCAN", "starting_structure": "a measured one from the Crystallography Open Database"}, "ground_state": {"method": "r²SCAN", "program": "dft", "energy_above_hull_meV_per_atom": 0, "magnetic_order": "none"}, "notes_on_the_results": {"notes": ["The optical frequencies at Γ are without the shift of the longitudinal modes, which takes none above the highest.", "The zone's boundary is listed only where a wave doubles the cell. The softest mode there has 48% of its kinetic energy on Ba and 34% on S, and moves the atoms mostly along c.", "The remaining notes are on the crystal's structure and ground state.", "The crystal's relaxation moved far from the starting structure."]}, "run_times": {"this_property": ["r²SCAN single point, 186 runs: from 31 s (48 atoms, 32 k-points) to 4.0 min (96 atoms, 16 k-points) on 16 vCPUs, summing to 5.5 h.", "r²SCAN DFPT permittivity and Born charges with their ground state (48 atoms, 8 k-points, further k-points of its own for the field's response): 5.2 min on 16 vCPUs (Intel Xeon).", "phonopy, phonon spectrum and thermal properties from given force constants (48 atoms): 20 s on 4 vCPUs (Intel Xeon).", "phonopy, phonon density of states from given force constants (48 atoms): 3 s on 4 vCPUs (Intel Xeon).", "phonopy, phonon dispersion from given force constants (48 atoms): 3 s on 4 vCPUs (Intel Xeon).", "Together these used 89 vCPU-hours."]}}